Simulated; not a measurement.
{"formula": "Ba3TeS2", "space_group": "P-3m1", "property": "surface energy and band edges", "of": {"face": "(1 0 -1 1)", "termination": "half a plane of Te, with Ba at 0.55 Å beneath it as cut"}, "method": {"name": "r²SCAN+rVV10 on a slab, with HSE06 for the band edges that are marked so", "program": "dft", "known_error": "In our tests on ten faces, ionisation energies were on average 0.4 eV off in HSE06 and 0.8 in r²SCAN, and up to 1.1 and 1.7 too low (MgO), and seven faces' affinities 0.3 and 0.4 eV off on average, and up to 0.9 and 1.2; the surface energy is untested."}, "notes": ["The band edges are the crystal's own, and leave out the face's states in the gap.", "The cut leaves half of one plane on each side, and a face that ends in a whole plane can have very different values.", "The cut breaks 7.1 Ba–S (3.23 Å) and 5.3 Ba–Te (3.44 Å) bonds per nm², for the two new faces together.", "The slab is bare and stoichiometric. A learned potential (PET-OMat) chose its cut and starting positions, from which r²SCAN+rVV10 relaxed it, with its middle held. A reconstruction may have been missed.", "The remaining notes are on the crystal's structure and ground state.", "The gap in r²SCAN+rVV10 is typically 20 to 30% too narrow, by our tests.", "With spin–orbit coupling a gap in r²SCAN+rVV10 is usually too narrow, so it needn't be nearer the real one than the gap without."], "structure": {"cell": {"a": 4.654, "c": 11.467}, "sites": [["Ba", "1a", 0, 0, 0], ["Ba", "2d", "1/3", "2/3", 0.3124], ["Te", "1b", 0, 0, 0.5], ["S", "2d", "1/3", "2/3", 0.8436]], "relaxed_in": "r²SCAN+rVV10", "starting_structure": "a calculated one from the Open Quantum Materials Database", "slab": {"atoms": 72, "thickness_A": 22.8, "surface_cell": {"a": 9.31, "b": 12.38, "gamma": 79.2}}}, "values": {"surface_energy_J_per_m2": 0.61, "ionisation_energy_eV": 4.57, "electron_affinity_eV": 2.75, "ionisation_energy_hse06_eV": 4.81, "electron_affinity_hse06_eV": 2.52, "gap_at_face_eV": 1.5, "filled_surface_states_above_valence_top_eV": 0.31, "tensile_surface_stress_averaged_over_directions_N_per_m": 0.4, "outer_atoms_move_out_from_slab_middle_A": {"Te": 0.3}}, "ground_state": {"method": "r²SCAN+rVV10", "program": "dft", "energy_above_hull_meV_per_atom": 27, "magnetic_order": "none"}, "notes_on_the_results": {"notes": ["The values leave out spin–orbit coupling, which takes the crystal's gap from 1.82 to 1.59 eV, and can move both band edges.", "Another cut of this face gives 0.61 J/m²."]}, "run_times": {"this_property": ["The learned potential PET-OMat, first guess at the structure, which DFT may not use (6 atoms): 11 s on 4 vCPUs (AMD EPYC).", "The learned potential PET-OMat, screening and relaxations of candidate slabs, 3 runs (at most 128 atoms): from 34 s (1 face) to 2.7 min (14 faces) on 16 vCPUs, summing to 4.0 min.", "r²SCAN+rVV10 relaxation in a fixed cell, 10 runs (cell with vacuum): from 31 s (24 atoms, 8 k-points, 5 steps) to 1.7 min (72 atoms, 4 k-points, 5 steps) on 16 vCPUs, summing to 11 min.", "r²SCAN+rVV10 single point, 13 runs (cell with vacuum): from 19 s (24 atoms, 10 k-points) to 85 s (72 atoms, 6 k-points) on 16 vCPUs (Intel Xeon), summing to 9.9 min.", "r²SCAN+rVV10 single point, 6 runs: from 11 s (6 atoms, 60 k-points) to 45 s (24 atoms, 6 k-points, cell with vacuum) on 4 vCPUs (Intel Xeon), summing to 2.3 min.", "r²SCAN+rVV10 single point with band energies, 5 runs (cell with vacuum): from 63 s (36 atoms, 10 k-points, bands at 18 k-points) to 3.0 min (72 atoms, 6 k-points, bands at 14 k-points) on 16 vCPUs (Intel Xeon), summing to 11 min.", "r²SCAN+rVV10 single point with band energies (6 atoms, 50 k-points, bands at 1 k-point): 7 s on 4 vCPUs (Intel Xeon).", "HSE06 single point with band energies (6 atoms, 50 k-points, bands at 1 k-point): 14 s on 16 vCPUs (Intel Xeon).", "HSE06 single point, 5 runs (cell with vacuum): from 43 s (24 atoms, 6 k-points) to 3.8 min (48 atoms, 4 k-points) on 16 vCPUs (Intel Xeon), summing to 9.3 min.", "Together these used 12 vCPU-hours.", "These runs were for 5 cuts of its faces together."]}}